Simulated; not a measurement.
{"material": "amorphous SiO₂/largely crystalline HfO₂ with an oxide layer of 50% Pb and 50% Sr", "family": "dipole layers between amorphous silica and largely crystalline hafnia", "design": {"dopant": "Sr", "codopant": "Pb", "share": 50}, "added_cations_1e14_per_cm2": {"Pb": 3.63, "Sr": 3.63}, "method": "Learned potentials made this structure. NEP89 quenched the two films, and PET-MAD relaxed them, and then, with every mass set to 25 u, melted the middle of the stack at 5000 K, held it at 3200 K for 4.5 ps, cooled it to 1400 K in 9 ps and then to 100 K, and relaxed it. r²SCAN at 500 eV (PAW, Γ point, dipole correction) then relaxed it for up to 12 steps, towards 0.12 eV/Å. Atoms tagged 0 stayed where the potentials put them, and those tagged 2 moved as one body. The undoped stacks' and crystalline oxides' values were calculated beforehand in the DFT code, with the same PAW files. A threshold shift is the vacuum step of a blank, which is the same stack with a layer of HfO₂, less this stack's.", "check_against_measurements": "This method missed its check: for six elements, differences between mean shifts were 0.32 V off, where 0.25 was allowed and predicting no change gives 0.44. That supports a large change's direction, and not its size. The other quantities are unchecked. No measured shift was compared for Pb. Measured with Sr alone, in other stacks: the most negative of five caps of unknown dose (Kirsch et al., Applied Physics Letters, 2008), whose shifts were 0.25 to 0.6 V in size (Sivasubramani et al., VLSI Symposium 2007).", "limits": "There is no silicon channel, gate metal or fixed charge, and the layer was put at the interface by hand. The potentials have no explicit long-range electrostatics. PET-MAD's energies favour large dipoles more than r²SCAN's do, so it probably exaggerates differences between layers. The slab's free faces can set its gap. The melt's height is fixed by an assumed volume for each oxide, which the added thickness mostly repeats.", "note": "This is one small glass. Its step scatters from glass to glass by 0.6 to 1.2 V, depending on the layer, so only the mean of many is a prediction. A state's shares are as the DFT code divides it among the atoms, and another division would give other shares.", "zero_of_the_shifts": "The blank only adds HfO₂ to HfO₂, which should shift nothing, yet its vacuum step lies 0.26 ± 0.05 V from that of the stack with no layer, for an unknown cause. So the zero of these shifts is unsure by about that much, and those from the blank were mostly more negative than the measured ones.", "threshold_shift_of_all_cells_V": {"mean": -1.064, "standard_error": 0.081, "cells": 126, "mean_from_the_stack_with_no_layer": -0.791}, "r2SCAN": {"vacuum_step_hafnia_less_silica_eV": 0.447, "slab_gap_eV": 3.29, "highest_filled_state_shares": {"O": 0.92, "Si": 0.0, "Hf": 0.04, "Sr": 0.01, "Pb": 0.03}, "lowest_empty_state_shares": {"O": 0.63, "Si": 0.2, "Hf": 0.0, "Sr": 0.07, "Pb": 0.1}, "threshold_shift_V": -1.454, "largest_force_left_eV_per_angstrom": 0.071, "dopants": {"Pb": {"effective_coordination_number": 3.02, "oxygen_bond_angstrom": 2.271, "share_of_its_oxygens_on_Si": 0.45, "share_of_its_oxygens_on_Hf": 0.55}, "Sr": {"effective_coordination_number": 4.35, "oxygen_bond_angstrom": 2.473, "share_of_its_oxygens_on_Si": 0.25, "share_of_its_oxygens_on_Hf": 0.75}}, "Si_O_Si_bridges": 44, "oxygens_on_one_Si": 8, "O_O_bonds": 0}, "structure_from_the_learned_potentials": {"cell_angstrom": [10.5, 10.5, 29.0], "elements": "O Si O Si O O O O O O Si O Si O O O O Si O Si O O O Si O O Si O O O O Si Si Si O O Si O Si O O O O O O O Si Si Si O Si O Si Si O Si O O O O Si O Si Si O O O O O O Si O O Hf O O Hf Hf Hf Hf O Hf O O Hf O Hf Hf Hf Hf O Hf O O O Hf O O Hf Hf O O O O O O O O O O O Hf Hf O O O O O Hf O Hf Hf O Hf Hf O O O Hf O O O O O O O Hf O O O O O O O O O O Sr Pb Sr Pb O Pb O O Sr Sr Pb O O", "tags": "0111001110100100101001000110011000001110001100011101000001111011111110112112122221121222211112211221122221221212112122212112111222211211111212111111111111111111", "positions_angstrom": [[3.092, 1.121, 7.417], [0.351, 8.448, 11.099], [5.254, 5.898, 9.728], [5.87, 9.061, 10.733], [2.183, 6.984, 5.626], [3.866, 6.94, 7.666], [1.793, 2.192, 9.446], [0.099, 7.108, 10.212], [3.174, 0.826, 11.254], [9.058, 6.115, 8.335], [2.897, 9.828, 10.547], [5.565, 9.463, 7.259], [1.804, 0.98, 8.382], [10.461, 4.39, 9.261], [3.583, 2.873, 5.603], [0.832, 9.074, 6.264], [9.417, 1.873, 9.995], [8.568, 6.41, 6.825], [2.058, 10.103, 9.2], [7.041, 9.083, 7.82], [3.903, 4.361, 7.9], [10.215, 7.884, 12.514], [1.005, 6.893, 7.937], [4.42, 4.039, 6.386], [9.868, 6.897, 5.935], [4.003, 5.757, 12.048], [7.991, 4.431, 11.904], [9.535, 0.22, 5.256], [8.294, 2.97, 7.886], [0.73, 1.555, 11.765], [4.317, 9.14, 10.258], [8.001, 0.454, 5.789], [0.483, 0.132, 5.991], [3.167, 1.306, 5.812], [6.786, 10.088, 5.051], [8.024, 4.979, 6.202], [2.634, 5.118, 11.4], [6.504, 5.127, 12.01], [10.475, 6.258, 12.887], [7.524, 7.674, 7.067], [7.779, 2.079, 5.61], [0.487, 0.898, 7.438], [6.875, 8.962, 9.441], [0.128, 6.238, 14.45], [7.997, 10.326, 7.318], [5.934, 3.531, 6.592], [3.774, 6.914, 6.022], [9.113, 3.333, 9.291], [2.07, 2.06, 11.037], [1.936, 8.794, 11.363], [7.532, 3.424, 6.534], [1.337, 5.669, 12.166], [3.947, 5.738, 8.773], [5.308, 9.598, 5.662], [4.627, 8.132, 5.31], [0.841, 7.464, 6.414], [4.285, 0.281, 5.244], [8.086, 4.069, 10.319], [6.23, 10.155, 11.826], [10.13, 9.821, 10.622], [9.838, 0.851, 11.219], [4.343, 5.45, 5.558], [0.026, 6.058, 8.967], [5.441, 6.113, 11.33], [9.144, 5.493, 12.327], [0.5, 0.409, 14.72], [2.734, 3.467, 11.542], [2.678, 5.595, 9.834], [8.85, 0.563, 12.444], [1.712, 0.873, 5.179], [1.03, 1.824, 15.347], [7.866, 3.144, 12.821], [3.795, 3.097, 21.942], [6.734, 8.482, 17.763], [0.069, 9.934, 18.119], [8.996, 8.343, 23.897], [1.419, 8.285, 18.61], [10.292, 3.092, 23.525], [2.381, 8.345, 22.424], [5.044, 3.093, 23.526], [6.516, 10.093, 22.135], [6.448, 1.218, 18.541], [6.535, 8.768, 15.742], [9.045, 6.592, 21.939], [9.149, 10.019, 19.735], [8.995, 1.345, 23.897], [10.292, 6.592, 23.524], [10.294, 10.092, 23.526], [7.63, 1.343, 22.421], [1.552, 4.794, 18.466], [5.393, 7.075, 18.368], [4.061, 3.123, 19.78], [5.189, 0.82, 16.94], [9.044, 10.092, 21.939], [3.747, 8.346, 23.9], [4.313, 2.691, 16.235], [10.273, 1.219, 19.962], [3.746, 4.849, 23.901], [2.38, 4.846, 22.425], [4.109, 6.477, 19.784], [8.132, 7.034, 17.969], [0.937, 4.843, 23.947], [3.746, 1.346, 23.899], [8.996, 4.844, 23.898], [1.267, 6.595, 22.136], [0.189, 3.484, 19.009], [9.046, 3.093, 21.938], [6.189, 8.342, 23.945], [2.906, 8.328, 20.225], [6.518, 3.092, 22.136], [5.282, 2.942, 18.098], [5.044, 10.092, 23.526], [1.236, 1.342, 18.611], [7.828, 8.374, 20.276], [6.188, 1.342, 23.948], [2.787, 6.531, 18.271], [1.267, 3.093, 22.138], [1.267, 10.095, 22.137], [7.631, 4.843, 22.421], [7.776, 1.229, 20.307], [2.379, 1.344, 22.425], [9.061, 6.77, 19.762], [10.408, 8.395, 20.056], [7.63, 8.343, 22.422], [3.88, 10.24, 19.868], [2.64, 4.822, 20.267], [5.114, 1.406, 20.084], [3.795, 10.094, 21.941], [5.043, 6.592, 23.525], [6.516, 6.592, 22.134], [3.796, 6.596, 21.941], [7.871, 2.704, 18.165], [5.508, 9.659, 18.943], [0.938, 8.343, 23.949], [4.705, 4.563, 15.956], [2.617, 2.047, 15.315], [8.968, 2.937, 19.791], [5.177, 4.816, 19.918], [8.224, 4.877, 20.154], [0.938, 1.342, 23.949], [5.257, 1.794, 14.56], [6.188, 4.842, 23.947], [1.479, 8.17, 16.595], [2.582, 1.426, 20.314], [1.458, 4.794, 16.487], [2.523, 10.186, 18.404], [6.012, 7.62, 11.583], [7.764, 8.925, 13.384], [9.928, 4.697, 15.887], [5.637, 2.017, 12.354], [10.203, 9.208, 15.984], [0.25, 6.339, 18.726], [4.68, 10.145, 15.241], [0.116, 2.966, 14.518], [7.884, 10.182, 18.098], [3.046, 6.375, 15.819], [6.579, 4.923, 17.844], [8.73, 1.719, 14.413], [2.733, 2.958, 18.185], [0.469, 1.878, 16.86]]}, "structure_after_r2SCAN": {"cell_angstrom": [10.5, 10.5, 29.0], "elements": "O Si O Si O O O O O O Si O Si O O O O Si O Si O O O Si O O Si O O O O Si Si Si O O Si O Si O O O O O O O Si Si Si O Si O Si Si O Si O O O O Si O Si Si O O O O O O Si O O Hf O O Hf Hf Hf Hf O Hf O O Hf O Hf Hf Hf Hf O Hf O O O Hf O O Hf Hf O O O O O O O O O O O Hf Hf O O O O O Hf O Hf Hf O Hf Hf O O O Hf O O O O O O O Hf O O O O O O O O O O Sr Pb Sr Pb O Pb O O Sr Sr Pb O O", "tags": "0111001110100100101001000110011000001110001100011101000001111011111110112112122221121222211112211221122221221212112122212112111222211211111212111111111111111111", "positions_angstrom": [[3.092, 1.121, 7.417], [0.426, 8.494, 11.07], [5.269, 5.826, 9.708], [5.936, 9.002, 10.746], [2.183, 6.984, 5.626], [3.866, 6.94, 7.666], [1.812, 2.209, 9.412], [0.114, 7.165, 10.183], [3.198, 0.851, 11.2], [9.058, 6.115, 8.335], [2.964, 9.857, 10.521], [5.565, 9.463, 7.259], [1.804, 0.98, 8.382], [10.472, 4.409, 9.251], [3.583, 2.873, 5.603], [0.832, 9.074, 6.264], [9.445, 1.859, 9.91], [8.568, 6.41, 6.825], [2.105, 10.098, 9.166], [7.041, 9.083, 7.82], [3.903, 4.361, 7.9], [10.329, 7.97, 12.5], [1.005, 6.893, 7.937], [4.42, 4.039, 6.386], [9.868, 6.897, 5.935], [4.028, 5.761, 12.049], [8.092, 4.514, 11.905], [9.535, 0.22, 5.256], [8.294, 2.97, 7.886], [0.747, 1.598, 11.693], [4.393, 9.18, 10.253], [8.001, 0.454, 5.789], [0.483, 0.132, 5.991], [3.167, 1.306, 5.812], [6.786, 10.088, 5.051], [8.024, 4.979, 6.202], [2.642, 5.147, 11.404], [6.528, 5.043, 11.991], [10.482, 6.33, 12.845], [7.524, 7.674, 7.067], [7.779, 2.079, 5.61], [0.487, 0.898, 7.438], [6.911, 8.927, 9.422], [-0.031, 6.27, 14.404], [7.997, 10.326, 7.318], [5.934, 3.531, 6.592], [3.774, 6.914, 6.022], [9.133, 3.341, 9.286], [2.111, 2.088, 11.01], [2.012, 8.803, 11.315], [7.532, 3.424, 6.534], [1.351, 5.722, 12.155], [3.947, 5.738, 8.773], [5.308, 9.598, 5.662], [4.627, 8.132, 5.31], [0.841, 7.464, 6.414], [4.285, 0.281, 5.244], [8.116, 4.031, 10.338], [6.394, 10.052, 11.827], [10.177, 9.852, 10.595], [9.876, 0.885, 11.164], [4.343, 5.45, 5.558], [0.025, 6.078, 8.981], [5.472, 6.042, 11.315], [9.147, 5.717, 12.122], [1.254, 0.404, 14.301], [2.715, 3.514, 11.49], [2.686, 5.643, 9.832], [8.866, 0.686, 12.388], [1.712, 0.873, 5.179], [1.827, 1.814, 14.894], [8.229, 3.321, 12.926], [4.67, 3.071, 21.523], [7.606, 8.398, 17.569], [0.885, 9.92, 17.708], [9.87, 8.317, 23.478], [2.268, 8.244, 18.196], [11.167, 3.066, 23.106], [3.256, 8.319, 22.005], [5.919, 3.067, 23.107], [7.391, 10.067, 21.715], [7.31, 1.174, 18.233], [7.099, 8.738, 15.621], [9.92, 6.566, 21.52], [10.014, 9.995, 19.321], [9.87, 1.319, 23.477], [11.167, 6.566, 23.105], [11.168, 10.066, 23.106], [8.504, 1.316, 22.002], [2.446, 4.77, 18.026], [6.249, 7.002, 18.029], [4.949, 3.092, 19.403], [5.52, 0.694, 17.09], [9.919, 10.065, 21.52], [4.621, 8.319, 23.481], [5.032, 2.658, 16.03], [11.14, 1.19, 19.566], [4.621, 4.823, 23.482], [3.255, 4.82, 22.006], [4.936, 6.439, 19.411], [9.017, 6.946, 17.578], [1.812, 4.817, 23.528], [4.621, 1.32, 23.48], [9.871, 4.818, 23.478], [2.142, 6.568, 21.717], [1.086, 3.435, 18.567], [9.921, 3.067, 21.519], [7.064, 8.316, 23.526], [3.769, 8.298, 19.805], [7.392, 3.066, 21.717], [6.218, 2.91, 17.74], [5.918, 10.066, 23.107], [2.079, 1.282, 18.204], [8.706, 8.335, 19.81], [7.063, 1.316, 23.528], [3.65, 6.516, 17.85], [2.142, 3.067, 21.718], [2.142, 10.069, 21.718], [8.505, 4.816, 22.002], [8.649, 1.202, 19.895], [3.254, 1.318, 22.006], [9.957, 6.715, 19.362], [11.283, 8.364, 19.637], [8.504, 8.317, 22.002], [4.752, 10.236, 19.418], [3.505, 4.79, 19.833], [6.0, 1.398, 19.781], [4.67, 10.068, 21.522], [5.918, 6.566, 23.106], [7.391, 6.566, 21.715], [4.671, 6.57, 21.522], [8.77, 2.631, 17.761], [6.466, 9.562, 18.794], [1.813, 8.317, 23.53], [5.497, 4.484, 15.619], [3.428, 2.051, 14.805], [9.865, 2.91, 19.38], [6.035, 4.786, 19.545], [9.108, 4.834, 19.727], [1.813, 1.316, 23.53], [6.167, 1.486, 14.682], [7.063, 4.816, 23.528], [2.276, 8.129, 16.167], [3.449, 1.423, 19.854], [2.288, 4.865, 16.037], [3.311, 10.086, 18.01], [6.029, 7.546, 11.539], [8.026, 8.965, 13.417], [10.68, 4.54, 15.798], [6.24, 1.882, 12.454], [10.98, 9.179, 15.574], [1.124, 6.26, 18.347], [5.14, 10.019, 15.362], [0.856, 2.982, 14.185], [8.719, 10.176, 17.684], [3.98, 6.387, 15.445], [7.458, 4.887, 17.5], [9.365, 1.832, 14.405], [3.633, 2.948, 17.728], [1.363, 1.848, 16.444]]}, "run_times": ["melt and quench of 2 cells with the learned potential PET-MAD, 64 runs (160 atoms): 3,573 to 6,079 s each on 4 vCPUs (AMD EPYC, Intel Xeon).", "r²SCAN relaxation, 128 runs (160 atoms): 104 to 586 s each on 16 vCPUs (AMD EPYC, Intel Xeon).", "HSE06 single point, 4 runs (160 atoms): 405 to 635 s each on 16 vCPUs (AMD EPYC)."]}